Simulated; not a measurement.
{"formula": "ZrCoCu", "space_group": "Cmcm", "property": "Bader charges", "method": {"name": "r²SCAN, with Bader's analysis of the density", "program": "our DFT code", "known_error": "In our tests on over 100 crystals, our DFT code's and VASP's mean charges of an element differed by 0.01 e in the median, and by about 0.3 e at most, in perchlorates, where our DFT code's match a calculation with all the electrons."}, "notes": ["A Bader charge is not an oxidation state: in a salt it's usually smaller, and in an alloy it also counts how the atoms share the space.", "Our own script averages the atoms' charges, and gives any maximum of the density on a bond between two like atoms of a non-metal or metalloid to those atoms.", "Electrons between the atoms, as in an electride, count as an atom's unless the density has a maximum there.", "The remaining notes are on the crystal's structure and ground state.", "r²SCAN puts the magnetic metals Cr, Fe and Co too low in energy beside many of their compounds, so one that has been made can seem unstable, most of all where that element is among its competing phases."], "values": {"mean_charges_e": {"Zr": 1.47, "Co": -1.02, "Cu": -0.45}, "mean_basin_volumes_Å3": {"Zr": 14.0, "Co": 15.7, "Cu": 13.8}}, "structure": {"cell": {"a": 3.949, "b": 8.858, "c": 4.962}, "sites": [["Zr", "4c", 0, 0.2953, 0.25], ["Co", "4c", 0, 0.5969, 0.25], ["Cu", "4a", 0, 0, 0]], "relaxed_in": "r²SCAN", "starting_structure": "a calculated one from the Alexandria database"}, "ground_state": {"method": "r²SCAN", "program": "our DFT code", "energy_above_hull_meV_per_atom": 90, "magnetic_order": "none"}, "run_times": {"this_property": ["Our DFT code, r²SCAN single point with Bader charges (6 atoms, 1,120 k-points): 32 s on 4 vCPUs (AMD EPYC)."]}}